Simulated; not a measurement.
{"formula": "La6CN2", "space_group": "C2/m", "property": "orbital make-up of the electronic states", "method": {"name": "r²SCAN+rVV10, with Löwdin's projections of the states", "program": "our DFT code", "known_error": "In our tests on 61 crystals, our DFT code and VASP agreed within 0.05 eV on a centre and 1 point on a share nine times in ten, but another choice of orbitals often changes a share by 10 to 60% of itself, and typically moves a centre by 0.1 eV, or by 0.3 for an early metal's d and 0.7 for a metal's p."}, "notes": ["Our DFT code projects the states on free atoms' orbitals, made orthogonal by Löwdin's method, and our own script averages over energy, so counts and shares are approximate.", "A shell's centre is the mean energy of the middle 80% of its filled states, over all its element's atoms, and its marks are the means around their 10% and 90% points. Its count includes its share of the bonds, so a formally empty shell has one too.", "What a shell has below the lowest energy that is counted, as in the 2s bands of N, O and F, is left out, so its count can be short.", "Energies are from the Fermi level, and states are counted down to −12 eV. A shell may have gaps between its marks, so its centre is a mean and needn't be a level. Weight in a distant band can pull a mark far out, and the centre too.", "Densities of states are of both spins, and are converged to about 5%, except beside narrow peaks and in dips. Those at the Fermi level are averaged over about 0.1 eV, so beside a steep edge they take in its tail.", "The rest of the states lies in shells that aren't named, such as most elements' outer s, or in no orbital, as between the atoms. Most metals' empty p shells aren't projected on, so their neighbours' counts and shares take in part of that weight.", "The d shell of La is wide enough to take in part of the neighbours' states, so its weight in the filled states and at the Fermi level can be too high.", "The f shell of La is empty in the free atom, so its count is mixed in from other states, and its weight in the filled states and at the Fermi level depends much on the projection.", "The remaining notes are on the crystal's structure and ground state.", "r²SCAN+rVV10 can give a metal moments that are too large, or that the real one lacks, and can choose the wrong order."], "structure": {"cell": {"a": 17.902, "b": 3.718, "c": 7.586, "beta": 109.71}, "sites": [["La", "4i", 0.1538, 0, 0.0904], ["La", "4i", 0.1819, 0, 0.5743], ["La", "4i", 0.4822, 0, 0.752], ["C", "2a", 0, 0, 0], ["N", "4i", 0.3303, 0, 0.6641]], "relaxed_in": "r²SCAN+rVV10", "starting_structure": "a calculated one from the Alexandria database"}, "values": {"filled_shells": {"La 5d": {"electrons_per_atom": 1.9, "centre_eV": -1.82, "lower_mark_eV": -4.1, "upper_mark_eV": -0.3}, "La 4f": {"electrons_per_atom": 0.2, "centre_eV": -1.97, "lower_mark_eV": -3.9, "upper_mark_eV": -0.2}, "C 2p": {"electrons_per_atom": 2.9, "centre_eV": -2.04, "lower_mark_eV": -2.5, "upper_mark_eV": -1.3}, "N 2p": {"electrons_per_atom": 3.8, "centre_eV": -3.36, "lower_mark_eV": -3.8, "upper_mark_eV": -2.7}}, "states_at_the_fermi_level_per_eV_per_atom": 0.53, "mean_states_per_eV_per_atom_in_ranges_from_the_fermi_level": {"−1.5 to 0 eV": 0.59, "−0.3 to 0 eV": 0.59, "0 to 0.3 eV": 0.62, "0 to 1.5 eV": 1.02}, "shares_at_the_fermi_level_percent": {"La 5d": 74, "La 4f": 9, "C 2p": 2, "N 2p": 2, "the rest": 13}, "states_at_the_fermi_level_per_eV_per_atom_of_its_element": {"La 5d": 0.59, "La 4f": 0.07, "C 2p": 0.12, "N 2p": 0.051}}, "ground_state": {"method": "r²SCAN+rVV10", "program": "our DFT code", "energy_above_hull_meV_per_atom": 11, "magnetic_order": "ferromagnetic", "kind_of_order_is_decided_in_this_method": false}, "notes_on_the_results": {"notes": ["Within 1.5 eV of the Fermi level the density of states, per eV and atom and averaged over about 0.1 eV, is highest (1.32) at +1.45 eV. Within 1.5 eV of the Fermi level it is lowest (0.061) at the lower end of that range."]}, "run_times": {"this_property": ["Our DFT code, r²SCAN+rVV10 single point with density of states, 2 runs (9 atoms, 2,916-point k-mesh for the density of states, spin-polarised): 3.2 min (500 k-points) and 6.7 min (1,800 k-points) on 16 vCPUs (AMD EPYC)."]}}